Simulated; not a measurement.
{"formula": "Ca3Pd20Si6", "space_group": "Fm-3m", "property": "relaxed structure and formation energy", "method": {"name": "r²SCAN", "program": "dft", "known_error": "On alloys and other crystals with few anions or none in our tests, it missed measured formation enthalpies by 0.05 eV per atom and volumes by 1.5% on average. Its competing phases and elements may have used any of our builds. Put on one zero, their energies agreed within 0.13 meV per atom in nine of ten, but about one magnetic run in fifty ended in another state."}, "notes": ["A learned potential took the relaxation's first steps, and DFT finished it. No distortion of lower symmetry was looked for, except any that an order of spins or orbitals brings, so the crystal may be unstable against one.", "The hull is built from a list of measured and predicted phases of these elements, in the same method. Most of those were relaxed by a learned potential and then loosely by DFT, which in a few left the potential's cell as it was.", "In our tests the cohesive energies of 22 transition metals missed by 0.4 eV per atom on average, and a compound carries its elements' errors in proportion.", "The states at the Fermi level are averaged over about 0.1 eV.", "A label such as Ca1 counts that element's sites, in the structure's order.", "The formation energy is relative to fcc Ca, fcc Pd (ferromagnetic in r²SCAN, unlike the real metal; the moments lower that metal by about 10 meV per Pd atom) and diamond Si.", "Our list of phases has no other structure of this formula, so none was compared."], "structure": {"cell": {"a": 12.225}, "sites": [["Ca", "4a", 0, 0, 0], ["Ca", "8c", 0.25, 0.25, 0.25], ["Pd", "32f", 0.3848, 0.3848, 0.3848], ["Pd", "48h", 0, 0.1727, 0.1727], ["Si", "24e", 0.2675, 0, 0]], "relaxed_in": "r²SCAN", "before_relaxation": {"source": "a calculated one from the Alexandria database", "space_group": "Fm-3m", "cell": {"a": 12.332}, "sites": [["Ca", "4a", 0, 0, 0], ["Ca", "8c", 0.25, 0.25, 0.25], ["Pd", "32f", 0.3847, 0.3847, 0.3847], ["Pd", "48h", 0, 0.1724, 0.1724], ["Si", "24e", 0.2679, 0, 0]]}}, "values": {"formation_energy_eV_per_atom": -0.747, "energy_above_hull_meV_per_atom": 0, "cohesive_energy_eV_per_atom": 4.76, "band_gap_eV": 0.0, "states_at_fermi_level_per_eV_per_atom": 0.37, "unenhanced_sommerfeld_coefficient_mJ_per_K2_per_mol_of_atoms": 0.86, "density_g_per_cm3": 8.79, "volume_Å3_per_atom": 15.75, "magnetic_order": "none", "dimensions_of_bonding": 3, "is_polar": false, "nearest_neighbours_Å": {"Pd–Si": 2.41, "Ca–Pd": 2.85}, "neighbours": {"Ca1": "12 Pd at 2.99 Å and 6 Si at 3.27 Å", "Ca2": "16 Pd (4 at 2.85 and 12 at 3.34 Å)", "Pd1": "3 Si at 2.45 Å, 9 Pd (3 at 2.82 and 6 at 3.03 Å) and 1 Ca at 2.85 Å", "Pd2": "2 Si at 2.41 Å (148° apart), 9 Pd (1 at 2.67, 4 at 2.99 and 4 at 3.03 Å) and 3 Ca (1 at 2.99 and 2 at 3.34 Å)", "Si": "8 Pd (4 at 2.41 and 4 at 2.45 Å) and 1 Ca at 3.27 Å"}, "lowest_mixture_of_other_formulas": [{"formula": "Ca2Pd21Si6", "space_group": "Fm-3m", "share_of_atoms": 0.4, "formation_energy_eV_per_atom": -0.672, "structure_is_from": "Alexandria"}, {"formula": "Ca2Pd6Si", "space_group": "R-3m", "share_of_atoms": 0.341, "formation_energy_eV_per_atom": -0.775, "structure_is_from": "Alexandria"}, {"formula": "Pd2Si", "space_group": "P-62m", "share_of_atoms": 0.259, "formation_energy_eV_per_atom": -0.683, "structure_is_from": "the Materials Project"}], "energy_above_that_mixture_meV_per_atom": -37}, "notes_on_the_results": {"notes": ["The relaxed crystal is itself among the listed phases, one from Alexandria.", "No lower state came from starting with parallel spins."]}, "run_times": {"relaxation_and_ground_state": ["The learned potential PET-MAD, first guess at the structure, which DFT may not use (29 atoms): 12 s on 4 vCPUs (AMD EPYC).", "r²SCAN single point, 4 runs (29 atoms): from 26 s (4×4×4 k-mesh, light settings) to 51 s (4×4×4 k-mesh, spin-polarised, light settings) on 4 vCPUs (Intel Xeon), summing to 2.4 min.", "r²SCAN single point (29 atoms, 6×6×6 k-mesh): 13 s on 16 vCPUs (AMD EPYC).", "r²SCAN relaxation (29 atoms, 5×5×5 k-mesh, 4 steps): 16 s on 16 vCPUs (Intel Xeon).", "r²SCAN single point with band energies (29 atoms, 5×5×5 k-mesh, bands at 29 k-points): 32 s on 16 vCPUs (Intel Xeon).", "Together these used 27 vCPU-minutes."]}}